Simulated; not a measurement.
{"material": "amorphous B₂O₃ on InAs", "family": "amorphous insulators on silicon, germanium and other cubic channels", "design": {"channel": "InAs", "host": "B", "guest": null, "share": 0.2, "nitrogen": 0}, "what": "one periodic stack of amorphous B₂O₃ and InAs(001), with two interfaces", "formula": "In48As40B78O129", "method": "A stack is periodic, with two abrupt interfaces on InAs(001), and has no native oxide, interlayer, hydrogen or fixed charge. Both of the channel's faces end in In. The insulator has just enough extra anions to take the electrons of the faces' cut bonds. The insulator was melted and quenched between the faces by the learned potential PET-MAD, with every mass set to 25 u, under restraints that keep the channel whole, its back bonds free of anions, the anions apart and the film unpolarised. Then r²SCAN relaxed it for up to about eight steps at one k-point, with the channel's inner planes held, and lined up the two sides by the potentials at their atoms. The insulator's edges are medians over 6 cells of the glass alone, which PET-MAD quenched and r²SCAN relaxed. They are from PBE0 with 1/ε∞ of exact exchange, in one snapshot of PET-MAD's zero-point and 300 K vibrations. The channel's edges are HSE06's at r²SCAN's lattice, with the valence edge raised as spin–orbit coupling raises r²SCAN's. The code is our DFT code, but for the channel's lattice and spin–orbit shift and the glass's ε∞, which are VASP's.", "check_against_measurements": {"summary": "This method failed its check, against internal photoemission from one group on 12 channels and photoemission from seven groups on silicon. Between channels, a change in the insulator's conduction edge over the channel's valence edge was 0.68 eV off (root mean square), where 0.5 was allowed and predicting no change gives 0.70. A change of insulator was 0.69 eV off for electrons, against 0.64, and 0.87 for holes, against 0.92. Without silica, both were about twice as far off as predicting no change. Against internal photoemission, the conduction edges of insulators other than silica lay 0.5 eV too low on silicon, on average, and 0.5 eV too high on germanium. Barriers for holes were 0.7 eV too high on average, and Al₂O₃'s and HfO₂'s on silicon 0.9 to 2.3 eV too high. Nine of the alloy channels weren't compared, SiGe among them. The channel's gap, which the barrier for electrons subtracts, is unchecked, as are the density, the permittivity and the bonds.", "properties": {}}, "caveats": ["The potential feels no long-range field, and it sets where the ions near the interface end up, and so the interface's dipole. Melting eight pairs again in r²SCAN moved their mean barriers by up to 0.7 eV, and the standard errors leave that out.", "A stack has a gap if r²SCAN gives it over 0.3 eV at its one k-point. The others are averaged in, and the mean is unsound if they are the majority.", "By our own rule, a cell is partly crystallised if its cations' strongest Bragg peak is over half a perfect crystal's. Glassy ones have 0.15 to 0.4 of it, and some lie between.", "The hybrid's gaps of these glasses can miss those of real films by about 2 eV either way. Silica's is 9.9 eV against a measured 8.9 (Afanas'ev and Stesmans, 2000)."], "this_stack": {"electron_barrier_ev": 7.379, "hole_barrier_ev": 2.769, "r2scan_gap_at_one_k_point_ev": 0.116}, "mean_of_all_stacks": {"electron_barrier_ev": 5.715, "hole_barrier_ev": 4.433, "percent_with_a_gap": 90.0}, "partly_crystallised": false, "strongest_bragg_peak_of_the_cations": 0.114, "mean_atom_of_the_channel_faces": {"bonds_to_insulator_anions": 2.562, "bonds_to_insulator_cations": 0.125, "bonds_along_the_face": 0.0, "share_with_under_four_bonds": 0.0}, "largest_force_left_ev_angstrom": 0.097, "quench_ps": 14.1, "structure_from_learned_potential": {"lattice_angstrom": [[12.219, 0.0, 0.0], [0.0, 12.219, 0.0], [0.0, 0.0, 36.705]], "sites_fractional": [["In", 0.0074, 0.9792, 0.4006], ["In", 0.2597, 0.2744, 0.4114], ["In", 0.0046, 0.5, 0.4145], ["In", 0.2678, 0.7023, 0.4282], ["In", 0.4749, 0.0148, 0.4173], ["In", 0.7393, 0.2136, 0.4116], ["In", 0.5314, 0.5006, 0.4088], ["In", 0.7707, 0.7857, 0.4051], ["As", 0.124, 0.3816, 0.3707], ["As", 0.3678, 0.1353, 0.372], ["As", 0.1517, 0.8533, 0.3744], ["As", 0.3818, 0.6201, 0.3746], ["As", 0.6396, 0.3627, 0.3714], ["As", 0.8837, 0.1238, 0.3685], ["As", 0.6123, 0.8935, 0.3747], ["As", 0.8856, 0.6333, 0.3741], ["In", 0.0039, 0.2554, 0.3303], ["In", 0.2481, 0.9978, 0.332], ["In", 0.0101, 0.7566, 0.3313], ["In", 0.2527, 0.5048, 0.3318], ["In", 0.5004, 0.2508, 0.3311], ["In", 0.7478, 0.0012, 0.331], ["In", 0.5009, 0.7544, 0.3335], ["In", 0.7579, 0.5053, 0.3326], ["As", 0.125, 0.125, 0.2913], ["As", 0.375, 0.375, 0.2913], ["As", 0.125, 0.625, 0.2913], ["As", 0.375, 0.875, 0.2913], ["As", 0.625, 0.125, 0.2913], ["As", 0.875, 0.375, 0.2913], ["As", 0.625, 0.625, 0.2913], ["As", 0.875, 0.875, 0.2913], ["In", 0.0, 0.0, 0.2497], ["In", 0.25, 0.25, 0.2497], ["In", 0.0, 0.5, 0.2497], ["In", 0.25, 0.75, 0.2497], ["In", 0.5, 0.0, 0.2497], ["In", 0.75, 0.25, 0.2497], ["In", 0.5, 0.5, 0.2497], ["In", 0.75, 0.75, 0.2497], ["As", 0.125, 0.375, 0.2081], ["As", 0.375, 0.125, 0.2081], ["As", 0.125, 0.875, 0.2081], ["As", 0.375, 0.625, 0.2081], ["As", 0.625, 0.375, 0.2081], ["As", 0.875, 0.125, 0.2081], ["As", 0.625, 0.875, 0.2081], ["As", 0.875, 0.625, 0.2081], ["In", 0.0, 0.25, 0.1664], ["In", 0.25, 0.0, 0.1664], ["In", 0.0, 0.75, 0.1664], ["In", 0.25, 0.5, 0.1664], ["In", 0.5, 0.25, 0.1664], ["In", 0.75, 0.0, 0.1664], ["In", 0.5, 0.75, 0.1664], ["In", 0.75, 0.5, 0.1664], ["As", 0.125, 0.125, 0.1248], ["As", 0.375, 0.375, 0.1248], ["As", 0.125, 0.625, 0.1248], ["As", 0.375, 0.875, 0.1248], ["As", 0.625, 0.125, 0.1248], ["As", 0.875, 0.375, 0.1248], ["As", 0.625, 0.625, 0.1248], ["As", 0.875, 0.875, 0.1248], ["In", 0.003, 0.9978, 0.0822], ["In", 0.2505, 0.2502, 0.0831], ["In", 0.9892, 0.5081, 0.0827], ["In", 0.2384, 0.7618, 0.0856], ["In", 0.4956, 0.0108, 0.083], ["In", 0.747, 0.2528, 0.085], ["In", 0.492, 0.5102, 0.0866], ["In", 0.7563, 0.7453, 0.0823], ["As", 0.1175, 0.3777, 0.0441], ["As", 0.3784, 0.1392, 0.037], ["As", 0.133, 0.8801, 0.0373], ["As", 0.3664, 0.6379, 0.0477], ["As", 0.621, 0.3878, 0.0478], ["As", 0.873, 0.1298, 0.044], ["As", 0.6328, 0.8864, 0.0461], ["As", 0.8769, 0.6277, 0.0346], ["In", 0.004, 0.2432, 0.0038], ["In", 0.2642, 0.0034, 0.9951], ["In", 0.0235, 0.7447, 0.9935], ["In", 0.2387, 0.5137, 0.0094], ["In", 0.4827, 0.3015, 0.0019], ["In", 0.7699, 0.9913, 0.0037], ["In", 0.4866, 0.7781, 0.0123], ["In", 0.7402, 0.4869, 0.9988], ["O", 0.5255, 0.661, 0.9751], ["O", 0.3641, 0.3943, 0.4316], ["B", 0.9996, 0.8422, 0.722], ["B", 0.0331, 0.4952, 0.7786], ["O", 0.8637, 0.5568, 0.6602], ["B", 0.5029, 0.4178, 0.8552], ["O", 0.6441, 0.9182, 0.9095], ["O", 0.5383, 0.5178, 0.6615], ["O", 0.8976, 0.3741, 0.4286], ["O", 0.116, 0.6367, 0.7025], ["O", 0.4907, 0.5032, 0.4632], ["O", 0.7117, 0.744, 0.4623], ["O", 0.3754, 0.9564, 0.6501], ["B", 0.9662, 0.635, 0.5014], ["O", 0.9165, 0.3454, 0.4942], ["B", 0.2435, 0.7879, 0.9056], ["B", 0.2153, 0.7417, 0.5924], ["B", 0.3129, 0.0459, 0.6502], ["B", 0.8941, 0.3607, 0.9469], ["O", 0.0824, 0.5843, 0.7649], ["B", 0.2934, 0.1012, 0.5866], ["O", 0.7541, 0.3064, 0.4636], ["O", 0.982, 0.7858, 0.9416], ["O", 0.8843, 0.7399, 0.6442], ["B", 0.3167, 0.4949, 0.729], ["O", 0.7916, 0.0749, 0.4508], ["B", 0.8204, 0.9209, 0.5681], ["B", 0.7476, 0.1325, 0.7494], ["B", 0.8985, 0.855, 0.9489], ["O", 0.962, 0.5281, 0.4889], ["O", 0.8788, 0.8729, 0.9862], ["O", 0.4786, 0.6767, 0.5815], ["O", 0.8611, 0.3807, 0.981], ["O", 0.7128, 0.1388, 0.7137], ["B", 0.7984, 0.5279, 0.5793], ["B", 0.9056, 0.3716, 0.882], ["O", 0.9896, 0.0273, 0.457], ["O", 0.1941, 0.6881, 0.9108], ["O", 0.2059, 0.23, 0.4617], ["O", 0.0286, 0.3946, 0.761], ["O", 0.6277, 0.3797, 0.7858], ["O", 0.1676, 0.6784, 0.6191], ["O", 0.9929, 0.2981, 0.8826], ["B", 0.1998, 0.3135, 0.4849], ["O", 0.5665, 0.9794, 0.6478], ["B", 0.6834, 0.0564, 0.4608], ["O", 0.6486, 0.542, 0.9469], ["O", 0.8454, 0.9409, 0.4929], ["O", 0.637, 0.7306, 0.9264], ["O", 0.0425, 0.8569, 0.6882], ["O", 0.3771, 0.2112, 0.7574], ["B", 0.0766, 0.0172, 0.4821], ["O", 0.2402, 0.484, 0.7013], ["O", 0.9613, 0.9145, 0.6324], ["O", 0.3038, 0.1118, 0.6798], ["O", 0.3708, 0.8705, 0.8242], ["B", 0.3738, 0.4756, 0.9478], ["B", 0.3273, 0.2937, 0.7386], ["O", 0.8563, 0.1707, 0.6718], ["B", 0.7283, 0.509, 0.5142], ["O", 0.1374, 0.5824, 0.4419], ["O", 0.6784, 0.5427, 0.7549], ["B", 0.6585, 0.9451, 0.6643], ["O", 0.1261, 0.518, 0.6519], ["O", 0.0167, 0.4225, 0.5418], ["B", 0.4731, 0.594, 0.8261], ["O", 0.0027, 0.8467, 0.5316], ["B", 0.3219, 0.9073, 0.8544], ["B", 0.0339, 0.2528, 0.9137], ["B", 0.5993, 0.6504, 0.9486], ["O", 0.5659, 0.3372, 0.8738], ["B", 0.2116, 0.6187, 0.9392], ["B", 0.7038, 0.3099, 0.4982], ["O", 0.2513, 0.0736, 0.6191], ["O", 0.3865, 0.7396, 0.7777], ["B", 0.1303, 0.5743, 0.6203], ["O", 0.677, 0.2148, 0.5141], ["O", 0.1795, 0.0038, 0.4691], ["O", 0.8591, 0.41, 0.8519], ["O", 0.6665, 0.8429, 0.6794], ["B", 0.628, 0.2692, 0.783], ["O", 0.2535, 0.07, 0.9442], ["B", 0.9862, 0.9565, 0.5368], ["O", 0.3605, 0.9511, 0.4503], ["B", 0.2575, 0.9234, 0.4606], ["O", 0.7429, 0.8859, 0.7366], ["O", 0.3405, 0.0121, 0.866], ["O", 0.2354, 0.1675, 0.5631], ["B", 0.8044, 0.3142, 0.5831], ["O", 0.5672, 0.144, 0.561], ["O", 0.5217, 0.524, 0.8518], ["O", 0.8694, 0.3608, 0.6638], ["O", 0.5722, 0.6717, 0.5223], ["B", 0.4316, 0.1851, 0.7882], ["B", 0.7711, 0.1071, 0.6833], ["O", 0.154, 0.7772, 0.5631], ["O", 0.8808, 0.7009, 0.4898], ["B", 0.4858, 0.6996, 0.5472], ["O", 0.1574, 0.6223, 0.9725], ["B", 0.8913, 0.4642, 0.6772], ["O", 0.1495, 0.4128, 0.4731], ["O", 0.0228, 0.7535, 0.7431], ["O", 0.4158, 0.753, 0.5209], ["O", 0.4034, 0.2187, 0.5348], ["B", 0.5851, 0.8295, 0.9186], ["O", 0.5324, 0.6712, 0.7429], ["O", 0.3013, 0.5388, 0.4714], ["B", 0.7454, 0.9488, 0.5088], ["B", 0.8836, 0.4528, 0.8182], ["O", 0.822, 0.6161, 0.6], ["O", 0.289, 0.5367, 0.9347], ["B", 0.3869, 0.4726, 0.4572], ["O", 0.4, 0.0748, 0.5785], ["B", 0.9939, 0.2476, 0.5996], ["O", 0.5395, 0.2086, 0.7941], ["O", 0.4615, 0.5616, 0.7919], ["B", 0.3921, 0.8595, 0.9448], ["O", 0.1396, 0.2118, 0.6653], ["B", 0.2309, 0.196, 0.6864], ["B", 0.7064, 0.8082, 0.7122], ["B", 0.0752, 0.6568, 0.7361], ["B", 0.0849, 0.1308, 0.647], ["B", 0.6348, 0.6366, 0.7397], ["O", 0.4095, 0.8998, 0.9798], ["O", 0.8906, 0.2456, 0.5844], ["O", 0.7219, 0.0357, 0.9531], ["O", 0.9083, 0.9888, 0.5609], ["O", 0.7204, 0.2151, 0.7725], ["B", 0.8628, 0.3477, 0.4616], ["O", 0.7375, 0.564, 0.4818], ["O", 0.1133, 0.134, 0.981], ["O", 0.8337, 0.9018, 0.9226], ["O", 0.0249, 0.1544, 0.6167], ["O", 0.7485, 0.0144, 0.6647], ["O", 0.6085, 0.1108, 0.4394], ["B", 0.0272, 0.9341, 0.6618], ["O", 0.2214, 0.8177, 0.4628], ["B", 0.4334, 0.6386, 0.7625], ["B", 0.0719, 0.7643, 0.5397], ["B", 0.1644, 0.5487, 0.686], ["B", 0.8722, 0.9833, 0.4585], ["O", 0.1201, 0.186, 0.9163], ["O", 0.6251, 0.6486, 0.4156], ["O", 0.8136, 0.4234, 0.5906], ["O", 0.2496, 0.268, 0.7132], ["B", 0.1624, 0.1305, 0.9469], ["O", 0.8066, 0.4579, 0.792], ["O", 0.2863, 0.8335, 0.9375], ["B", 0.8878, 0.8347, 0.6245], ["O", 0.4714, 0.4779, 0.9301], ["O", 0.9424, 0.4722, 0.7104], ["B", 0.8304, 0.95, 0.7444], ["B", 0.4757, 0.2727, 0.8637], ["O", 0.317, 0.7786, 0.5953], ["O", 0.9857, 0.4959, 0.8127], ["O", 0.2366, 0.3101, 0.5198], ["B", 0.4706, 0.5844, 0.6511], ["B", 0.8549, 0.6357, 0.6349], ["B", 0.4166, 0.7352, 0.6103], ["O", 0.7031, 0.2696, 0.5764], ["B", 0.057, 0.4294, 0.5768], ["O", 0.0514, 0.6654, 0.522], ["O", 0.9791, 0.2828, 0.9461], ["B", 0.7357, 0.955, 0.9283], ["O", 0.6569, 0.9869, 0.4883], ["B", 0.5711, 0.4543, 0.9455], ["O", 0.0592, 0.3385, 0.5982], ["B", 0.3907, 0.0988, 0.849], ["O", 0.0811, 0.0307, 0.6642], ["O", 0.9351, 0.9232, 0.7366], ["O", 0.4116, 0.3522, 0.8461], ["B", 0.6108, 0.7017, 0.4468], ["O", 0.8128, 0.0497, 0.761], ["O", 0.7095, 0.7008, 0.7209], ["O", 0.7322, 0.9226, 0.5444], ["O", 0.9434, 0.2784, 0.7174], ["B", 0.6499, 0.2107, 0.5511], ["O", 0.4885, 0.8201, 0.6232], ["B", 0.1945, 0.51, 0.4633], ["O", 0.0953, 0.5275, 0.5878], ["O", 0.3969, 0.6536, 0.6396], ["O", 0.6858, 0.4057, 0.5152], ["O", 0.4729, 0.8354, 0.9209], ["O", 0.0512, 0.029, 0.5181], ["O", 0.3594, 0.4157, 0.9797], ["O", 0.8145, 0.8521, 0.5967], ["O", 0.597, 0.3636, 0.9639], ["O", 0.4527, 0.1676, 0.871], ["B", 0.2911, 0.2294, 0.5383], ["B", 0.8896, 0.2699, 0.6847], ["B", 0.7796, 0.6679, 0.4796], ["B", 0.702, 0.4611, 0.7776], ["B", 0.9735, 0.3806, 0.7295], ["B", 0.9725, 0.4329, 0.509], ["O", 0.3547, 0.5931, 0.7375], ["O", 0.444, 0.6965, 0.8385], ["O", 0.8732, 0.9045, 0.4283], ["O", 0.3775, 0.1199, 0.8131], ["O", 0.514, 0.7347, 0.4618], ["B", 0.475, 0.9156, 0.6396], ["O", 0.2514, 0.8375, 0.8733], ["B", 0.3986, 0.7664, 0.8124], ["O", 0.8606, 0.4048, 0.9152], ["B", 0.5001, 0.7223, 0.4985], ["B", 0.4578, 0.1445, 0.5569], ["O", 0.7718, 0.5557, 0.544], ["O", 0.3508, 0.3996, 0.7462]]}, "structure_after_r2scan": {"lattice_angstrom": [[12.219, 0.0, 0.0], [0.0, 12.219, 0.0], [0.0, 0.0, 36.705]], "sites_fractional": [["In", 0.0097, 0.9747, 0.4037], ["In", 0.2627, 0.2654, 0.411], ["In", 0.9982, 0.4822, 0.4219], ["In", 0.2763, 0.6821, 0.4332], ["In", 0.4764, 0.0065, 0.4197], ["In", 0.7461, 0.2104, 0.4143], ["In", 0.5354, 0.4948, 0.408], ["In", 0.7709, 0.7748, 0.4057], ["As", 0.1194, 0.3759, 0.3735], ["As", 0.3729, 0.1264, 0.3722], ["As", 0.1539, 0.8492, 0.3763], ["As", 0.3828, 0.6158, 0.3755], ["As", 0.6458, 0.3563, 0.3717], ["As", 0.8863, 0.1189, 0.3702], ["As", 0.6145, 0.8882, 0.3757], ["As", 0.891, 0.6225, 0.3769], ["In", 0.0019, 0.2529, 0.3311], ["In", 0.2454, 0.9944, 0.3331], ["In", 0.0096, 0.7544, 0.3333], ["In", 0.2483, 0.5005, 0.3337], ["In", 0.5008, 0.2502, 0.3321], ["In", 0.7473, 0.9999, 0.3322], ["In", 0.4999, 0.7534, 0.3344], ["In", 0.7588, 0.5044, 0.3336], ["As", 0.125, 0.125, 0.2913], ["As", 0.375, 0.375, 0.2913], ["As", 0.125, 0.625, 0.2913], ["As", 0.375, 0.875, 0.2913], ["As", 0.625, 0.125, 0.2913], ["As", 0.875, 0.375, 0.2913], ["As", 0.625, 0.625, 0.2913], ["As", 0.875, 0.875, 0.2913], ["In", 0.0, 0.0, 0.2497], ["In", 0.25, 0.25, 0.2497], ["In", 0.0, 0.5, 0.2497], ["In", 0.25, 0.75, 0.2497], ["In", 0.5, 0.0, 0.2497], ["In", 0.75, 0.25, 0.2497], ["In", 0.5, 0.5, 0.2497], ["In", 0.75, 0.75, 0.2497], ["As", 0.125, 0.375, 0.2081], ["As", 0.375, 0.125, 0.2081], ["As", 0.125, 0.875, 0.2081], ["As", 0.375, 0.625, 0.2081], ["As", 0.625, 0.375, 0.2081], ["As", 0.875, 0.125, 0.2081], ["As", 0.625, 0.875, 0.2081], ["As", 0.875, 0.625, 0.2081], ["In", 0.0, 0.25, 0.1664], ["In", 0.25, 0.0, 0.1664], ["In", 0.0, 0.75, 0.1664], ["In", 0.25, 0.5, 0.1664], ["In", 0.5, 0.25, 0.1664], ["In", 0.75, 0.0, 0.1664], ["In", 0.5, 0.75, 0.1664], ["In", 0.75, 0.5, 0.1664], ["As", 0.125, 0.125, 0.1248], ["As", 0.375, 0.375, 0.1248], ["As", 0.125, 0.625, 0.1248], ["As", 0.375, 0.875, 0.1248], ["As", 0.625, 0.125, 0.1248], ["As", 0.875, 0.375, 0.1248], ["As", 0.625, 0.625, 0.1248], ["As", 0.875, 0.875, 0.1248], ["In", 0.0016, 0.9973, 0.0811], ["In", 0.2522, 0.2468, 0.0835], ["In", 0.9892, 0.5077, 0.0839], ["In", 0.2455, 0.7562, 0.0833], ["In", 0.4974, 0.0057, 0.0832], ["In", 0.7446, 0.2541, 0.0839], ["In", 0.4978, 0.5036, 0.0852], ["In", 0.7544, 0.747, 0.0829], ["As", 0.113, 0.3715, 0.0464], ["As", 0.372, 0.1251, 0.0384], ["As", 0.1281, 0.873, 0.037], ["As", 0.3756, 0.6312, 0.0441], ["As", 0.6143, 0.3765, 0.044], ["As", 0.8664, 0.126, 0.0422], ["As", 0.633, 0.8843, 0.0451], ["As", 0.8739, 0.6255, 0.0379], ["In", 0.999, 0.2441, 0.0042], ["In", 0.2583, 0.9922, 0.9947], ["In", 0.0152, 0.7367, 0.9949], ["In", 0.2344, 0.5051, 0.012], ["In", 0.4698, 0.278, 0.0007], ["In", 0.7671, 0.9875, 0.9999], ["In", 0.5084, 0.7595, 0.0076], ["In", 0.7343, 0.4967, 0.0011], ["O", 0.6135, 0.642, 0.9822], ["O", 0.3705, 0.3874, 0.4274], ["B", 0.9965, 0.8205, 0.7253], ["B", 0.0071, 0.4601, 0.7762], ["O", 0.7914, 0.5519, 0.6599], ["B", 0.4796, 0.4001, 0.8618], ["O", 0.5897, 0.8645, 0.9173], ["O", 0.5432, 0.502, 0.6826], ["O", 0.8905, 0.3494, 0.4333], ["O", 0.1012, 0.6027, 0.7074], ["O", 0.4978, 0.4837, 0.4626], ["O", 0.7231, 0.731, 0.4636], ["O", 0.3459, 0.9135, 0.6522], ["B", 0.9773, 0.6142, 0.5017], ["O", 0.9061, 0.3313, 0.4993], ["B", 0.2224, 0.7768, 0.9077], ["B", 0.2325, 0.6986, 0.5974], ["B", 0.2926, 0.0089, 0.6548], ["B", 0.8865, 0.3629, 0.9477], ["O", 0.052, 0.5582, 0.7692], ["B", 0.2764, 0.0845, 0.5949], ["O", 0.7423, 0.2955, 0.4687], ["O", 0.9406, 0.7351, 0.9451], ["O", 0.8434, 0.736, 0.6488], ["B", 0.3103, 0.4742, 0.7341], ["O", 0.7971, 0.0644, 0.4535], ["B", 0.808, 0.9107, 0.5698], ["B", 0.7388, 0.0965, 0.7649], ["B", 0.8652, 0.8139, 0.9516], ["O", 0.9725, 0.5059, 0.4889], ["O", 0.8792, 0.8701, 0.9846], ["O", 0.5174, 0.6659, 0.5902], ["O", 0.8563, 0.3892, 0.9817], ["O", 0.692, 0.1171, 0.7316], ["B", 0.8113, 0.5223, 0.5802], ["B", 0.8865, 0.3512, 0.8824], ["O", 0.9903, 0.0078, 0.4614], ["O", 0.1789, 0.6757, 0.9151], ["O", 0.2304, 0.2116, 0.462], ["O", 0.9948, 0.3763, 0.7514], ["O", 0.6156, 0.3355, 0.7957], ["O", 0.1839, 0.6395, 0.625], ["O", 0.9766, 0.2812, 0.8837], ["B", 0.2034, 0.288, 0.4864], ["O", 0.5278, 0.9378, 0.6729], ["B", 0.6875, 0.0455, 0.4609], ["O", 0.6478, 0.4929, 0.9452], ["O", 0.8405, 0.9168, 0.4933], ["O", 0.5984, 0.6665, 0.9173], ["O", 0.0266, 0.8287, 0.6897], ["O", 0.3795, 0.1952, 0.7651], ["B", 0.0778, 0.9815, 0.4852], ["O", 0.2382, 0.4608, 0.7051], ["O", 0.9347, 0.9066, 0.6386], ["O", 0.2949, 0.076, 0.6843], ["O", 0.3657, 0.8583, 0.8302], ["B", 0.3639, 0.4624, 0.952], ["B", 0.3313, 0.2729, 0.7439], ["O", 0.765, 0.166, 0.6745], ["B", 0.7368, 0.5021, 0.5158], ["O", 0.1438, 0.5608, 0.4438], ["O", 0.6335, 0.4903, 0.7592], ["B", 0.6268, 0.9073, 0.6865], ["O", 0.1156, 0.4869, 0.6569], ["O", 0.0174, 0.4059, 0.5445], ["B", 0.4568, 0.5782, 0.8333], ["O", 0.9985, 0.8038, 0.5508], ["B", 0.3045, 0.8919, 0.8582], ["B", 0.0247, 0.2485, 0.9151], ["B", 0.6157, 0.6048, 0.9467], ["O", 0.5393, 0.3208, 0.8822], ["B", 0.2004, 0.6095, 0.9438], ["B", 0.6882, 0.3074, 0.5029], ["O", 0.2287, 0.0414, 0.6244], ["O", 0.3728, 0.7229, 0.7844], ["B", 0.1296, 0.543, 0.6257], ["O", 0.6516, 0.2168, 0.5196], ["O", 0.1797, 0.9827, 0.4692], ["O", 0.834, 0.3791, 0.8521], ["O", 0.6441, 0.8049, 0.6999], ["B", 0.6186, 0.225, 0.7975], ["O", 0.25, 0.0741, 0.9467], ["B", 0.9865, 0.9124, 0.5439], ["O", 0.3592, 0.9252, 0.4477], ["B", 0.2582, 0.9028, 0.4618], ["O", 0.7611, 0.8385, 0.7504], ["O", 0.3143, 0.9946, 0.8724], ["O", 0.2166, 0.141, 0.5688], ["B", 0.7951, 0.3115, 0.589], ["O", 0.5514, 0.1531, 0.5704], ["O", 0.4996, 0.5062, 0.8595], ["O", 0.7804, 0.3574, 0.666], ["O", 0.5967, 0.648, 0.5287], ["B", 0.418, 0.1629, 0.7976], ["B", 0.7224, 0.0874, 0.6969], ["O", 0.1701, 0.729, 0.5674], ["O", 0.898, 0.6833, 0.4874], ["B", 0.5146, 0.6807, 0.5555], ["O", 0.1472, 0.6157, 0.977], ["B", 0.8178, 0.4586, 0.6775], ["O", 0.1566, 0.3884, 0.4734], ["O", 0.0189, 0.7324, 0.7466], ["O", 0.4399, 0.7288, 0.5296], ["O", 0.3829, 0.2085, 0.5429], ["B", 0.5436, 0.7647, 0.9199], ["O", 0.5186, 0.6468, 0.7512], ["O", 0.308, 0.5165, 0.4724], ["B", 0.741, 0.9332, 0.509], ["B", 0.8645, 0.4122, 0.8175], ["O", 0.8279, 0.6138, 0.5999], ["O", 0.2809, 0.53, 0.9407], ["B", 0.3939, 0.4556, 0.4561], ["O", 0.3886, 0.0797, 0.5915], ["B", 0.9757, 0.2321, 0.6086], ["O", 0.5258, 0.169, 0.8076], ["O", 0.4389, 0.5426, 0.7999], ["B", 0.3659, 0.8264, 0.9495], ["O", 0.1352, 0.1874, 0.6738], ["B", 0.231, 0.1665, 0.6921], ["B", 0.7036, 0.7672, 0.7289], ["B", 0.0598, 0.6298, 0.7403], ["B", 0.0661, 0.1142, 0.6579], ["B", 0.6157, 0.5972, 0.7483], ["O", 0.3955, 0.8734, 0.982], ["O", 0.8714, 0.2331, 0.5942], ["O", 0.6865, 0.9937, 0.952], ["O", 0.9032, 0.9659, 0.5605], ["O", 0.7124, 0.1656, 0.7927], ["B", 0.8521, 0.3307, 0.467], ["O", 0.7488, 0.5521, 0.4822], ["O", 0.1032, 0.1283, 0.9826], ["O", 0.7775, 0.8321, 0.929], ["O", 0.9984, 0.1454, 0.6301], ["O", 0.711, 0.9828, 0.685], ["O", 0.615, 0.1011, 0.4388], ["B", 0.0057, 0.916, 0.6674], ["O", 0.2236, 0.7967, 0.4667], ["B", 0.4169, 0.619, 0.7696], ["B", 0.0788, 0.7266, 0.548], ["B", 0.1549, 0.5182, 0.691], ["B", 0.8722, 0.9668, 0.4606], ["O", 0.1114, 0.1819, 0.9183], ["O", 0.6269, 0.643, 0.4174], ["O", 0.82, 0.4199, 0.5936], ["O", 0.2629, 0.2415, 0.7165], ["B", 0.1551, 0.1292, 0.949], ["O", 0.7888, 0.4284, 0.7911], ["O", 0.2601, 0.8345, 0.9388], ["B", 0.8582, 0.8308, 0.6296], ["O", 0.4617, 0.4665, 0.9351], ["O", 0.8869, 0.4637, 0.7069], ["B", 0.8367, 0.9191, 0.7531], ["B", 0.4493, 0.2566, 0.8712], ["O", 0.3356, 0.731, 0.5987], ["O", 0.9709, 0.4382, 0.8113], ["O", 0.2109, 0.2756, 0.5228], ["B", 0.4803, 0.5504, 0.6621], ["B", 0.8197, 0.6329, 0.6371], ["B", 0.432, 0.6966, 0.6183], ["O", 0.6918, 0.2799, 0.5797], ["B", 0.0505, 0.4066, 0.5807], ["O", 0.06, 0.6412, 0.5234], ["O", 0.9779, 0.2906, 0.9477], ["B", 0.6882, 0.9001, 0.9325], ["O", 0.6556, 0.9738, 0.4871], ["B", 0.5599, 0.4154, 0.944], ["O", 0.0489, 0.314, 0.6012], ["B", 0.3621, 0.0851, 0.857], ["O", 0.059, 0.0119, 0.6733], ["O", 0.9401, 0.9074, 0.7401], ["O", 0.3907, 0.3344, 0.851], ["B", 0.6197, 0.6871, 0.4506], ["O", 0.8121, 0.0153, 0.7707], ["O", 0.705, 0.6588, 0.7376], ["O", 0.7229, 0.9133, 0.5446], ["O", 0.8829, 0.2694, 0.7129], ["B", 0.6318, 0.2173, 0.5573], ["O", 0.4808, 0.7782, 0.6409], ["B", 0.2009, 0.4867, 0.4646], ["O", 0.0887, 0.5035, 0.5928], ["O", 0.4118, 0.5957, 0.6396], ["O", 0.6788, 0.4071, 0.518], ["O", 0.436, 0.757, 0.9315], ["O", 0.0608, 0.9625, 0.5207], ["O", 0.3464, 0.3982, 0.9826], ["O", 0.7907, 0.8529, 0.6004], ["O", 0.5718, 0.317, 0.9589], ["O", 0.4216, 0.1535, 0.88], ["B", 0.2702, 0.2058, 0.5445], ["B", 0.8081, 0.2641, 0.6849], ["B", 0.7936, 0.6547, 0.4795], ["B", 0.6793, 0.4193, 0.7821], ["B", 0.9224, 0.3698, 0.7238], ["B", 0.9711, 0.4143, 0.5124], ["O", 0.3375, 0.575, 0.7444], ["O", 0.4377, 0.6844, 0.8448], ["O", 0.8733, 0.8955, 0.4281], ["O", 0.3487, 0.1084, 0.8213], ["O", 0.5265, 0.7105, 0.4691], ["B", 0.4507, 0.8731, 0.6557], ["O", 0.2316, 0.8172, 0.8744], ["B", 0.3908, 0.7528, 0.8185], ["O", 0.8452, 0.3923, 0.9152], ["B", 0.52, 0.697, 0.5061], ["B", 0.4418, 0.1463, 0.5677], ["O", 0.7997, 0.541, 0.543], ["O", 0.3496, 0.3805, 0.7507]]}, "definitions": "The barrier for holes is the channel's valence edge less the insulator's, and that for electrons is the insulator's conduction edge less the channel's. By our own rule, the glass's valence edge passes over one filled level for every 20 anions, which in oxides usually puts it 0.2 to 0.7 eV under the highest, and with nitrogen can put it further. Its conduction edge passes over up to as many empty levels that are spread over fewer than ten atoms.", "run_times": ["r²SCAN and HSE06 on the channel's crystal in our DFT code (8 atoms): 52 s on 16 vCPUs (AMD EPYC).", "melt, quench and vibrations of the glass with PET-MAD, 6 runs (130 atoms): 1,594 to 1,760 s each on 4 vCPUs (Intel Xeon).", "r²SCAN relaxation of the glass in our DFT code, 6 runs (130 atoms): 505 to 1,236 s each on 16 vCPUs (AMD EPYC, Intel Xeon).", "levels of the glass in our DFT code, once with HSE06 and twice with dielectric-dependent PBE0, 6 runs (130 atoms): 222 to 370 s each on 16 vCPUs (AMD EPYC, Intel Xeon).", "melt and quench of the insulator on the channel with PET-MAD, 10 runs (295 atoms): 1,273 to 2,359 s each on 16 vCPUs (AMD EPYC, Intel Xeon).", "r²SCAN relaxation of the stack in our DFT code, 10 runs (295 atoms): 361 to 759 s each on 16 vCPUs (Intel Xeon)."]}